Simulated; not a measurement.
{"formula": "BaSrAl4O8", "space_group": "Imm2", "property": "Raman spectrum", "method": {"name": "harmonic modes at Γ, from force constants, Born charges and Raman tensors by perturbation theory in r²SCAN, with Placzek's formula for a powder's areas at 532 nm and 300 K, off resonance", "program": "The DFT code, with our own scripts for the modes, their symmetries and their areas", "known_error": "In our tests on 40 insulators, half of 110 measured Raman lines were met within 1.4%, and nine in ten within 7%; the line of largest area was the one that is measured strongest in 8 of 10 crystals (whose spectra we took from memory), and no efficiency was set against a measured one."}, "notes": ["Strongest means of largest area. Widths aren't calculated, and a narrow line may stand taller.", "Only a few kinds of bond are examined in naming a mode's motion, so it may also stretch others.", "Stability away from Γ wasn't calculated.", "The remaining notes are on the crystal's structure and ground state.", "The gap in r²SCAN is typically 20 to 30% too narrow, by our tests."], "values": {"lines_allowed_by_symmetry": 39, "strongest_line_cm-1": 443, "strongest_line_percent_of_area": 32, "strongest_line_efficiency_1e-9_per_cm_per_sr": 19, "total_efficiency_1e-9_per_cm_per_sr": 58, "lines": [{"frequency_cm-1": 74, "symmetry": "A1", "area_percent_of_strongest": 2, "kinetic_energy_and_motion": "Ba 70%"}, {"frequency_cm-1": 95, "symmetry": "B2", "area_percent_of_strongest": 1, "kinetic_energy_and_motion": "Ba 63%, Sr 23%"}, {"frequency_cm-1": 103, "symmetry": "B1", "area_percent_of_strongest": 1, "kinetic_energy_and_motion": "Ba 68%, O 17%"}, {"frequency_cm-1": 135, "symmetry": "B1", "area_percent_of_strongest": 9, "kinetic_energy_and_motion": "Sr 66%, O 25%"}, {"frequency_cm-1": 137, "symmetry": "A1", "area_percent_of_strongest": 13, "kinetic_energy_and_motion": "O 52%, Sr 41%"}, {"frequency_cm-1": 153, "symmetry": "B2", "area_percent_of_strongest": 4, "kinetic_energy_and_motion": "Sr 40%, O 39%, Al 15%"}, {"frequency_cm-1": 192, "symmetry": "B2", "area_percent_of_strongest": 3, "kinetic_energy_and_motion": "O 86%"}, {"frequency_cm-1": 195, "symmetry": "A1", "area_percent_of_strongest": 9, "kinetic_energy_and_motion": "O 72%, Sr 18%"}, {"frequency_cm-1": 215, "symmetry": "B1", "area_percent_of_strongest": 1, "kinetic_energy_and_motion": "O 85%"}, {"frequency_cm-1": 217, "symmetry": "A2", "area_percent_of_strongest": 5, "kinetic_energy_and_motion": "Al 55%, O 45%"}, {"frequency_cm-1": 246, "symmetry": "A1", "area_percent_of_strongest": 9, "kinetic_energy_and_motion": "O 84%"}, {"frequency_cm-1": 250, "symmetry": "A2", "area_percent_of_strongest": 8, "kinetic_energy_and_motion": "O 85%, Al 15%"}, {"frequency_cm-1": 254, "symmetry": "B2", "area_percent_of_strongest": 7, "kinetic_energy_and_motion": "O 72%, Al 21%"}, {"frequency_cm-1": 278, "symmetry": "A2", "area_percent_of_strongest": 2, "kinetic_energy_and_motion": "Al 61%, O 39%"}, {"frequency_cm-1": 309, "symmetry": "B1", "area_percent_of_strongest": "<1", "kinetic_energy_and_motion": "O 61%, Al 35%"}, {"frequency_cm-1": 331, "symmetry": "A2", "area_percent_of_strongest": 17, "kinetic_energy_and_motion": "Al 61%, O 39%"}, {"frequency_cm-1": 352, "symmetry": "A1", "area_percent_of_strongest": 7, "kinetic_energy_and_motion": "O 89%"}, {"frequency_cm-1": 359, "symmetry": "B2", "area_percent_of_strongest": 1, "kinetic_energy_and_motion": "O 75%, Al 25%"}, {"frequency_cm-1": 366, "symmetry": "B1", "area_percent_of_strongest": 13, "kinetic_energy_and_motion": "O 78%, Al 20%"}, {"frequency_cm-1": 376, "symmetry": "A1", "area_percent_of_strongest": 16, "kinetic_energy_and_motion": "O 79%, Al 21%"}, {"frequency_cm-1": 440, "symmetry": "B1", "area_percent_of_strongest": 20, "kinetic_energy_and_motion": "O 58%, Al 42%"}, {"frequency_cm-1": 443, "symmetry": "A1", "area_percent_of_strongest": 100, "kinetic_energy_and_motion": "O 82%, Al 17%"}, {"frequency_cm-1": 449, "symmetry": "B2", "area_percent_of_strongest": 18, "kinetic_energy_and_motion": "O 63%, Al 36%"}, {"frequency_cm-1": 478, "symmetry": "A1", "area_percent_of_strongest": 14, "kinetic_energy_and_motion": "O 68%, Al 32%"}, {"frequency_cm-1": 532, "symmetry": "A2", "area_percent_of_strongest": 3, "kinetic_energy_and_motion": "O 69%, Al 31%"}, {"frequency_cm-1": 564, "symmetry": "B2", "area_percent_of_strongest": 1, "kinetic_energy_and_motion": "Al 64%, O 35%"}, {"frequency_cm-1": 614, "symmetry": "A1", "area_percent_of_strongest": 4, "kinetic_energy_and_motion": "Al 72%, O 28%; stretches Al–O"}, {"frequency_cm-1": 616, "symmetry": "B1", "area_percent_of_strongest": 3, "kinetic_energy_and_motion": "O 54%, Al 46%; stretches Al–O"}, {"frequency_cm-1": 658, "symmetry": "B2", "area_percent_of_strongest": "<1", "kinetic_energy_and_motion": "Al 62%, O 38%; stretches Al–O"}, {"frequency_cm-1": 660, "symmetry": "A1", "area_percent_of_strongest": 1, "kinetic_energy_and_motion": "Al 64%, O 36%; stretches Al–O"}, {"frequency_cm-1": 675, "symmetry": "B1", "area_percent_of_strongest": "<1", "kinetic_energy_and_motion": "Al 59%, O 40%; stretches Al–O"}, {"frequency_cm-1": 787, "symmetry": "B2", "area_percent_of_strongest": "<1", "kinetic_energy_and_motion": "O 73%, Al 27%; stretches Al–O"}, {"frequency_cm-1": 797, "symmetry": "A2", "area_percent_of_strongest": "<1", "kinetic_energy_and_motion": "O 73%, Al 27%; stretches Al–O"}, {"frequency_cm-1": 807, "symmetry": "B2", "area_percent_of_strongest": 2, "kinetic_energy_and_motion": "O 81%, Al 19%; stretches Al–O"}, {"frequency_cm-1": 808, "symmetry": "A2", "area_percent_of_strongest": 7, "kinetic_energy_and_motion": "O 68%, Al 32%; stretches Al–O"}, {"frequency_cm-1": 811, "symmetry": "A1", "area_percent_of_strongest": 5, "kinetic_energy_and_motion": "O 72%, Al 28%; stretches Al–O"}, {"frequency_cm-1": 812, "symmetry": "B1", "area_percent_of_strongest": 2, "kinetic_energy_and_motion": "O 72%, Al 28%; stretches Al–O"}, {"frequency_cm-1": 900, "symmetry": "B1", "area_percent_of_strongest": "<1", "kinetic_energy_and_motion": "O 83%, Al 17%; stretches Al–O"}, {"frequency_cm-1": 911, "symmetry": "A2", "area_percent_of_strongest": "<1", "kinetic_energy_and_motion": "O 81%, Al 19%; stretches Al–O"}], "optical_modes_by_where_symmetry_allows_them": {"Raman": "8A2", "Raman and infrared": "11A1 + 10B1 + 10B2"}, "mean_electronic_permittivity": 2.87}, "structure": {"cell": {"a": 8.35, "b": 9.113, "c": 5.086}, "sites": [["Ba", "2a", 0, 0, 0], ["Sr", "2b", 0, 0.5, 0.45], ["Al", "8e", 0.203, 0.3329, 0.9679], ["O", "4c", 0.2134, 0, 0.5761], ["O", "4d", 0, 0.3289, 0.052], ["O", "8e", 0.217, 0.3227, 0.623]], "relaxed_in": "r²SCAN", "starting_structure": "a calculated one, made by putting other elements into a structure from the Materials Project or the Crystallography Open Database and relaxing it with the learned potential PET-OMat"}, "ground_state": {"method": "r²SCAN", "program": "dft", "energy_above_hull_meV_per_atom": 0, "magnetic_order": "none"}, "notes_on_the_results": {"notes": ["In the vibration at 443 cm⁻¹, with the largest move of an atom taken as 0.1 Å, the first-order changes of length include +0.02 to +0.05 Å for Al–O (1.75 to 1.76 Å long), −0.05 to −0.01 Å for Sr–O (2.55 to 3.06 Å long, and changing most at 2.58) and −0.10 to 0.00 Å for Ba–O (2.80 to 3.01 Å long, and changing most at 2.80).", "For the three strongest lines, the sites with at least 15% of the kinetic energy are: O1 (37%), O3 (27%), O2 (19%) and Al (17%) in the A1 line at 443 cm⁻¹; Al (42%) and O3 (40%) in the B1 line at 440 cm⁻¹; Al (36%), O3 (36%) and O2 (21%) in the B2 line at 449 cm⁻¹. An element's sites are numbered in the structure's order.", "Polar modes are given at their transverse frequencies, with only the Raman area that is scattered within about 15 cm⁻¹ of those. Their longitudinal and oblique waves scatter at other frequencies, up to 961 cm⁻¹, and are left out of the lines, the total and the shares."]}, "run_times": {"this_property": ["r²SCAN DFPT Γ-point phonons, permittivity and Born charges with their ground state (14 atoms, 45 k-points, further k-points of its own for the field's response): 22 s on 16 vCPUs (AMD EPYC).", "r²SCAN DFPT Raman tensors and χ⁽²⁾ with their ground state (14 atoms, 3×3×3 k-mesh, 5×5×5 k-mesh for the density and further k-points of its own for the field's response): 32 s on 16 vCPUs (AMD EPYC).", "Together these used 14 vCPU-minutes."]}}